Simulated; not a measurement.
{"formula": "PtAs2", "space_group": "Pa-3", "property": "the elastic constants, and the bulk, shear and Young's moduli", "method": {"name": "small strains, starting from the crystal as relaxed in r²SCAN+D3", "program": "our DFT code", "run_in": "r²SCAN+D3", "as_run": ["Our DFT code strained the relaxed crystal, in r²SCAN+D3."], "in_general": "The cell is strained slightly along each independent direction, its atoms are relaxed, and the elastic constants are read from the stresses, in the ground state's own method and magnetic order. The moduli are Hill's means for a dense polycrystal at 0 K. They say how a perfect crystal gives at first, and nothing of when it yields or breaks. Our DFT code, VASP or ABINIT gives the forces and stresses, and our own scripts fit the constants to them. Outside our DFT code they also relax the atoms, and they correct VASP's stress for its cutoff."}, "notes": ["Our DFT code strained the relaxed crystal, in r²SCAN+D3."], "values": {"bulk_modulus_in_GPa": 160, "shear_modulus_in_GPa": 102, "Young's_modulus_in_GPa": 253}, "structure": {"cell": {"a": 5.979}, "sites": [["Pt", "4a", 0, 0, 0], ["As", "8c", 0.3838, 0.3838, 0.3838]], "relaxed_in": "r²SCAN+D3", "starting_structure": "a measured one from the Crystallography Open Database"}, "notes_on_the_results": {"notes": ["Elastic constants in GPa (atoms relaxed under strains of about 1%): C₁₁ = 346, C₁₂ = 66.7, C₄₄ = 83.2.", "A polycrystal, by Hill's mean: bulk modulus 160 GPa, shear modulus 102 GPa, Young's modulus 253 GPa, Poisson's ratio 0.24."]}, "run_times": {"this_calculation": ["Our DFT code, r²SCAN+D3 relaxation in a fixed cell for the elastic constants, 2 runs (12 atoms, 12×12×12 k-mesh, 4 steps): 3.9 to 8.3 min each on 16 vCPUs (Intel Xeon)."]}}